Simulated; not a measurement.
{"material": "amorphous SiO₂/largely crystalline HfO₂ with an oxide layer of 50% Be and 50% P, at 3.6×10¹⁴ cations/cm²", "family": "thinner and thicker dipole layers between amorphous silica and largely crystalline hafnia", "design": {"dopant": "P", "codopant": "Be", "share": 50, "cations": 4}, "added_cations_1e14_per_cm2": {"Be": 1.81, "P": 1.81}, "method": "Learned potentials made this structure. NEP89 quenched the two films, and PET-MAD relaxed them, and then, with every mass set to 25 u, melted the middle of the stack at 5000 K, held it at 3200 K for 4.5 ps, cooled it to 1400 K in 9 ps and then to 100 K, and relaxed it. r²SCAN at 500 eV (PAW, Γ point, dipole correction) then relaxed it for up to 12 steps, towards 0.12 eV/Å. Atoms tagged 0 stayed where the potentials put them, and those tagged 2 moved as one body. The undoped stacks' and crystalline oxides' values were calculated beforehand in the DFT code, with the same PAW files. A threshold shift is the vacuum step of a blank, which is the same stack with a layer of HfO₂, less this stack's. In trials with P alone, at eight cations a cell, no chain of bonds joined the silica to the hafnia in 3 of 16 cells. The shift of such a cell is that of two separate faces with the oxide between them, and not of a bonded gate stack. The blank's layer has as many cations as this one. What HSE06 adds to the blank is taken from a blank with eight. No cell was tested for whether bonds still join the silica to the hafnia.", "check_against_measurements": "At this dose the method failed its check. With La, Al and Y, mean shifts from the blank were 0.165 V off, where predicting no shift gives 0.166, though the three came out in the measured order. From the stack with no layer, which wasn't the check's zero, they were 0.05 V off. The measured values were interpolated or scaled from other doses, and the other elements and quantities are unchecked at this one. No measured shift was compared for Be. No measured shift was compared for P.", "limits": "There is no silicon channel, gate metal or fixed charge, and the layer was put at the interface by hand. The potentials have no explicit long-range electrostatics. PET-MAD's energies favour large dipoles more than r²SCAN's do, so it probably exaggerates differences between layers. The slab's free faces can set its gap. The melt's height is fixed by an assumed volume for each oxide, which the added thickness mostly repeats.", "note": "This is one small glass. Its step scatters from glass to glass by 0.6 to 1.2 V, depending on the layer, so only the mean of many is a prediction. A state's shares are as the DFT code divides it among the atoms, and another division would give other shares.", "zero_of_the_shifts": "The blank only adds HfO₂ to HfO₂, which should shift nothing, yet its vacuum step lies 0.21 ± 0.05 V from that of the stack with no layer, for an unknown cause. So the zero of these shifts is unsure by about that much, and those from the blank were mostly more negative than the measured ones. This layer's mean shift is negative from the blank and positive from the stack with no layer, so the calculation doesn't show which way it moves a threshold.", "threshold_shift_of_all_cells_V": {"mean": -0.17, "standard_error": 0.089, "cells": 127, "mean_from_the_stack_with_no_layer": 0.041}, "r2SCAN": {"vacuum_step_hafnia_less_silica_eV": -1.428, "slab_gap_eV": 4.322, "highest_filled_state_shares": {"O": 0.94, "Si": 0.0, "Hf": 0.06, "P": 0.0, "Be": 0.0}, "lowest_empty_state_shares": {"O": 0.39, "Si": 0.0, "Hf": 0.6, "P": 0.01, "Be": 0.01}, "threshold_shift_V": -0.39, "largest_force_left_eV_per_angstrom": 0.438, "dopants": {"Be": {"effective_coordination_number": 2.89, "oxygen_bond_angstrom": 1.538, "share_of_its_oxygens_on_Si": 0.17, "share_of_its_oxygens_on_Hf": 0.83}, "P": {"effective_coordination_number": 3.98, "oxygen_bond_angstrom": 1.54, "share_of_its_oxygens_on_Si": 0.0, "share_of_its_oxygens_on_Hf": 0.88}}, "Si_O_Si_bridges": 48, "oxygens_on_one_Si": 1, "O_O_bonds": 0}, "structure_from_the_learned_potentials": {"cell_angstrom": [10.5, 10.5, 28.0], "elements": "O O O Si O O Si Si O O O O O O Si O O Si Si O O O Si O O Si Si Si Si O O O Si Si O O O O O O O O O Si O Si O O O O O O Si Si Si O Si O Si O Si O O Si O Si Si O O O O O O O Hf Hf O O O Hf O O O Hf O Hf Hf O O O O Hf O Hf O O Hf O Hf O Hf O O Hf O Hf O O O O O O Hf O O O O Hf Hf Hf O O O O O Hf O Hf O O O Hf Hf Hf O O Hf O Hf O O O O O P O P O O Be O Be O O O", "tags": "01010100010011000111100111110000001010000111001100110011100000001111001121211112211112222111111121111222212212222111221122211112121121122122112111111111111", "positions_angstrom": [[1.491, 1.993, 8.841], [2.343, 3.959, 10.491], [9.067, 2.102, 5.335], [4.788, 9.161, 11.689], [9.126, 8.83, 7.493], [2.406, 4.174, 14.023], [10.117, 4.784, 8.217], [3.852, 3.66, 6.504], [1.049, 8.034, 7.56], [4.889, 8.664, 10.157], [8.272, 7.332, 5.492], [5.706, 0.946, 8.062], [7.426, 2.142, 9.768], [0.323, 10.119, 9.042], [5.2, 6.271, 7.119], [8.322, 10.027, 5.298], [3.523, 3.583, 8.064], [0.74, 0.944, 9.831], [2.193, 4.168, 12.154], [0.552, 4.202, 12.295], [8.913, 8.831, 11.728], [2.605, 4.09, 5.592], [10.39, 8.672, 8.495], [1.783, 0.552, 11.031], [9.338, 6.174, 11.765], [8.479, 2.059, 11.009], [7.653, 9.824, 11.421], [9.77, 4.647, 11.394], [1.323, 4.971, 5.966], [8.034, 4.657, 5.689], [4.728, 7.453, 6.113], [4.507, 6.543, 8.566], [7.152, 0.854, 8.813], [3.943, 8.838, 6.409], [2.59, 7.466, 10.1], [4.949, 4.838, 6.414], [10.101, 4.665, 9.804], [9.481, 3.463, 7.513], [6.614, 1.457, 5.616], [8.233, 0.871, 7.594], [0.058, 4.29, 5.227], [7.378, 10.054, 9.803], [4.311, 0.196, 11.864], [3.862, 7.876, 9.199], [1.112, 4.947, 7.594], [1.286, 8.006, 5.947], [9.948, 1.644, 10.473], [3.808, 1.93, 10.058], [4.82, 10.1, 5.982], [6.773, 6.34, 7.38], [8.608, 3.536, 11.674], [10.104, 7.692, 9.738], [9.26, 3.594, 5.896], [5.319, 1.043, 6.472], [2.767, 2.938, 9.312], [3.667, 8.187, 12.392], [3.209, 1.249, 11.39], [9.29, 6.03, 7.577], [9.034, 8.709, 5.868], [0.013, 8.662, 5.219], [8.076, 6.075, 6.496], [2.578, 8.879, 5.558], [1.52, 6.485, 5.469], [8.101, 0.973, 5.971], [6.345, 9.186, 12.172], [2.467, 7.272, 11.715], [9.95, 7.634, 11.349], [2.718, 5.746, 12.168], [3.565, 8.89, 7.988], [4.25, 2.17, 6.076], [0.93, 7.755, 12.054], [7.966, 0.837, 11.968], [6.826, 5.418, 22.075], [10.119, 6.154, 15.021], [4.113, 5.656, 22.175], [3.888, 9.657, 15.669], [1.634, 2.986, 16.206], [7.044, 2.108, 16.892], [8.339, 7.169, 17.628], [4.23, 1.753, 22.214], [8.137, 0.304, 22.217], [3.026, 0.029, 14.187], [7.64, 4.061, 19.035], [8.535, 2.467, 18.096], [6.882, 6.371, 15.492], [6.895, 7.346, 21.388], [1.331, 3.612, 20.606], [5.192, 7.368, 22.608], [10.411, 3.536, 22.194], [0.482, 10.359, 18.68], [0.627, 1.332, 14.414], [0.869, 4.684, 15.364], [10.412, 8.355, 16.657], [3.633, 5.074, 18.346], [8.183, 1.417, 19.811], [2.905, 8.849, 17.171], [9.488, 9.126, 22.01], [2.538, 6.577, 19.183], [1.589, 7.496, 17.519], [8.146, 10.159, 17.54], [5.028, 1.91, 17.23], [7.954, 8.104, 22.781], [8.24, 6.228, 20.244], [9.104, 5.155, 21.768], [5.621, 2.002, 20.781], [2.634, 1.916, 14.687], [2.644, 2.162, 21.132], [4.824, 5.443, 20.36], [5.233, 0.429, 18.589], [2.259, 5.068, 21.612], [2.908, 0.045, 22.374], [8.413, 9.059, 20.299], [6.315, 3.924, 20.626], [2.748, 1.02, 19.005], [3.222, 9.453, 20.086], [2.114, 3.677, 18.719], [10.187, 6.815, 22.254], [4.103, 8.982, 21.844], [7.496, 0.117, 15.763], [9.133, 5.635, 18.592], [4.561, 3.703, 22.689], [5.421, 0.063, 22.334], [7.948, 3.343, 21.673], [2.073, 5.734, 16.693], [0.089, 7.26, 18.972], [9.508, 9.065, 18.434], [4.891, 3.49, 18.458], [9.315, 1.847, 21.551], [5.53, 0.283, 15.76], [0.136, 0.398, 22.162], [8.035, 8.99, 14.859], [1.427, 1.786, 17.824], [6.757, 0.163, 20.708], [8.715, 7.363, 15.67], [9.822, 3.432, 14.882], [2.807, 7.396, 22.07], [1.617, 0.266, 20.641], [9.772, 4.046, 17.578], [1.223, 6.873, 20.863], [5.728, 8.817, 20.441], [0.197, 2.044, 19.872], [10.444, 5.099, 20.186], [0.765, 8.842, 20.977], [4.877, 6.047, 17.049], [5.364, 6.48, 15.63], [8.61, 1.31, 14.599], [9.908, 1.929, 15.093], [4.672, 5.582, 14.607], [3.093, 1.018, 16.574], [3.848, 10.415, 19.036], [2.896, 2.476, 12.496], [3.933, 4.288, 14.698], [4.304, 2.975, 15.383], [9.966, 1.579, 16.66], [4.924, 7.93, 15.356]]}, "structure_after_r2SCAN": {"cell_angstrom": [10.5, 10.5, 28.0], "elements": "O O O Si O O Si Si O O O O O O Si O O Si Si O O O Si O O Si Si Si Si O O O Si Si O O O O O O O O O Si O Si O O O O O O Si Si Si O Si O Si O Si O O Si O Si Si O O O O O O O Hf Hf O O O Hf O O O Hf O Hf Hf O O O O Hf O Hf O O Hf O Hf O Hf O O Hf O Hf O O O O O O Hf O O O O Hf Hf Hf O O O O O Hf O Hf O O O Hf Hf Hf O O Hf O Hf O O O O O P O P O O Be O Be O O O", "tags": "01010100010011000111100111110000001010000111001100110011100000001111001121211112211112222111111121111222212212222111221122211112121121122122112111111111111", "positions_angstrom": [[1.491, 1.993, 8.841], [2.277, 4.003, 10.45], [9.067, 2.102, 5.335], [4.744, 9.217, 11.698], [9.126, 8.83, 7.493], [2.278, 4.351, 13.964], [10.117, 4.784, 8.217], [3.852, 3.66, 6.504], [1.049, 8.034, 7.56], [4.854, 8.702, 10.17], [8.272, 7.332, 5.492], [5.706, 0.946, 8.062], [7.42, 2.147, 9.761], [0.327, 10.114, 9.065], [5.2, 6.271, 7.119], [8.322, 10.027, 5.298], [3.523, 3.583, 8.064], [0.734, 0.954, 9.839], [2.142, 4.244, 12.105], [0.5, 4.31, 12.27], [8.879, 8.843, 11.748], [2.605, 4.09, 5.592], [10.39, 8.672, 8.495], [1.767, 0.589, 11.054], [9.258, 6.204, 11.759], [8.467, 2.067, 11.006], [7.624, 9.842, 11.429], [9.701, 4.682, 11.375], [1.323, 4.971, 5.966], [8.034, 4.657, 5.689], [4.728, 7.453, 6.113], [4.507, 6.543, 8.566], [7.152, 0.854, 8.813], [3.943, 8.838, 6.409], [2.552, 7.518, 10.067], [4.949, 4.838, 6.414], [10.056, 4.688, 9.8], [9.481, 3.463, 7.513], [6.614, 1.457, 5.616], [8.233, 0.871, 7.594], [0.058, 4.29, 5.227], [7.371, 10.058, 9.807], [4.282, 0.256, 11.919], [3.86, 7.885, 9.198], [1.112, 4.947, 7.594], [1.286, 8.006, 5.947], [9.938, 1.666, 10.466], [3.786, 1.984, 10.115], [4.82, 10.1, 5.982], [6.773, 6.34, 7.38], [8.573, 3.548, 11.671], [10.07, 7.7, 9.736], [9.26, 3.594, 5.896], [5.319, 1.043, 6.472], [2.751, 2.956, 9.312], [3.595, 8.26, 12.375], [3.172, 1.311, 11.448], [9.29, 6.03, 7.577], [9.034, 8.709, 5.868], [0.013, 8.662, 5.219], [8.076, 6.075, 6.496], [2.578, 8.879, 5.558], [1.52, 6.485, 5.469], [8.101, 0.973, 5.971], [6.307, 9.218, 12.168], [2.433, 7.325, 11.678], [9.903, 7.651, 11.338], [2.729, 5.8, 12.085], [3.565, 8.89, 7.988], [4.25, 2.17, 6.076], [0.884, 7.746, 12.046], [7.958, 0.849, 11.968], [6.299, 5.871, 22.071], [10.105, 6.658, 15.519], [3.587, 6.108, 22.171], [3.519, 9.918, 15.717], [1.363, 3.371, 16.187], [6.608, 2.549, 16.894], [7.862, 7.636, 17.605], [3.704, 2.206, 22.21], [7.611, 0.757, 22.213], [2.744, 0.259, 14.17], [7.12, 4.458, 19.043], [8.101, 2.851, 18.134], [6.61, 6.732, 15.468], [6.369, 7.799, 21.385], [0.805, 4.064, 20.602], [4.666, 7.821, 22.604], [9.885, 3.989, 22.19], [0.037, 10.857, 18.738], [0.28, 1.772, 14.384], [0.757, 5.017, 15.262], [9.892, 8.947, 16.686], [3.205, 5.527, 18.33], [7.666, 1.864, 19.851], [2.28, 8.994, 16.944], [8.962, 9.579, 22.006], [1.969, 6.976, 19.087], [0.972, 7.668, 17.307], [7.811, 10.776, 17.602], [4.614, 2.267, 17.244], [7.428, 8.557, 22.778], [7.714, 6.682, 20.24], [8.578, 5.608, 21.765], [5.094, 2.455, 20.778], [2.329, 2.133, 14.687], [2.118, 2.615, 21.129], [4.298, 5.896, 20.356], [4.818, 0.84, 18.696], [1.733, 5.521, 21.608], [2.382, 0.498, 22.37], [7.886, 9.512, 20.296], [5.789, 4.377, 20.623], [2.323, 1.507, 19.004], [2.705, 9.92, 20.08], [1.615, 4.121, 18.735], [9.661, 7.268, 22.251], [3.577, 9.435, 21.84], [7.147, 0.614, 15.802], [8.578, 6.048, 18.594], [4.035, 4.156, 22.685], [4.895, 0.516, 22.331], [7.422, 3.796, 21.669], [1.954, 5.946, 16.642], [-0.42, 7.677, 18.918], [9.099, 9.549, 18.481], [4.366, 3.868, 18.408], [8.789, 2.3, 21.548], [5.183, 0.539, 15.896], [-0.39, 0.851, 22.158], [7.663, 9.442, 14.957], [1.001, 2.278, 17.858], [6.231, 0.616, 20.705], [8.39, 7.817, 15.72], [9.578, 3.921, 14.853], [2.28, 7.849, 22.066], [1.091, 0.719, 20.637], [9.291, 4.435, 17.689], [0.697, 7.326, 20.859], [5.202, 9.27, 20.437], [-0.333, 2.516, 19.855], [9.908, 5.554, 20.186], [0.239, 9.295, 20.974], [4.665, 6.433, 17.137], [5.09, 6.797, 15.686], [8.245, 1.832, 14.579], [9.567, 2.403, 15.068], [4.417, 5.827, 14.714], [2.705, 1.288, 16.568], [3.409, 10.911, 19.128], [2.808, 2.582, 12.499], [3.768, 4.484, 14.684], [4.046, 3.154, 15.348], [9.608, 2.052, 16.62], [4.594, 8.22, 15.361]]}, "run_times": ["melt and quench of 2 cells with the learned potential PET-MAD, 64 runs (155 atoms): 3,953 to 5,178 s each on 4 vCPUs (AMD EPYC).", "r²SCAN relaxation, 128 runs (155 atoms): 99 to 904 s each on 16 vCPUs (AMD EPYC, Intel Xeon).", "HSE06 single point, 3 runs (155 atoms): 358 to 512 s each on 16 vCPUs (AMD EPYC)."]}